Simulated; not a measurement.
{"series": "Knocking O off a rearranged form of fluorinated β-Ga₂O₃(010), with terminal F and bridging F, from atom 112", "what_changes": "the kick's angle from the normal, at one azimuth", "about": "These values are gathered from the members' own records, and the series may have further members that aren't given here. A pair of members is compared in the methods that have both. The methods disagree on it if two put it in opposite orders, each by more than any stated margin, and it's otherwise too close to tell if one is within that margin. Signs are counted likewise. A percentage is null where the mean size is within the margin. Agreement between methods doesn't show that they're right.", "quantities": [{"quantity": "the least kick that takes it off, in eV", "methods_and_checks": ["Molecular dynamics in r²SCAN in VASP, on few k-points, with each threshold found to within 3%. Where surfaces are compared, each has one site, chosen for its few bonds to the host, and beside a foreign atom if any is. It needn't be the easiest site. A group's atoms all get the same velocity, and the threshold for a recoil of just one of them could be quite different. A sample was searched again in other functionals. Three thresholds in r²SCAN were checked against electron-beam damage. A threshold's largest part is the energy to free an atom, which was checked by 24 elements' cohesive energies, without zero-point or spin–orbit terms. In r²SCAN those are a mean of 0.36 eV (6%) off, and the differences between elements 0.51 eV (25%), of which 94% have the right sign. The three thresholds meet the marks that were set beforehand, and those differences miss theirs, of 20%. Neither check has a surface of this sort, so it's unchecked."], "members": [{"member": "0°", "r²SCAN": 9.41}, {"member": "25°", "r²SCAN": 9.77}, {"member": "50°", "r²SCAN": 11.8}]}, {"quantity": "the frozen removal energy, in eV", "methods_and_checks": ["In VASP, on few k-points. The energy to take the kicked atoms far away with every atom frozen, theirs and the slab's, as single points on the r²SCAN structure. The slab and the free atoms are each neutral, and each the lowest that a few starting spins led to. The other methods start from r²SCAN's electronic states, and only rVV10 has long-range dispersion. Nothing relaxes, so it's more than a desorption energy. It can't be measured."], "members": [{"member": "0°", "r²SCAN": 7.98, "r²SCAN+rVV10": 8.09, "PBEsol": 8.09, "RPBE": 7.02, "HSE06": 7.76}, {"member": "25°", "r²SCAN": 7.98, "r²SCAN+rVV10": 8.09, "PBEsol": 8.09, "RPBE": 7.02, "HSE06": 7.76}, {"member": "50°", "r²SCAN": 7.98, "r²SCAN+rVV10": 8.09, "PBEsol": 8.09, "RPBE": 7.02, "HSE06": 7.76}], "agreement": {"margin": 0.1, "all methods": {"on_each_member's_sign": {"agree": 3, "disagree": 0}, "on_each_pair's_order": {"agree": 0, "disagree": 0, "too_close_to_tell": 3}}, "r²SCAN+rVV10 against r²SCAN": {"on_each_member's_sign": {"agree": 3, "disagree": 0}, "on_each_pair's_order": {"agree": 0, "disagree": 0, "too_close_to_tell": 3}, "mean_difference": 0.11, "mean_absolute_difference_as_percent_of_the_mean_size": 1.4, "mean_absolute_difference_in_changes_between_members_as_percent_of_their_mean_size": null}, "PBEsol against r²SCAN": {"on_each_member's_sign": {"agree": 3, "disagree": 0}, "on_each_pair's_order": {"agree": 0, "disagree": 0, "too_close_to_tell": 3}, "mean_difference": 0.11, "mean_absolute_difference_as_percent_of_the_mean_size": 1.4, "mean_absolute_difference_in_changes_between_members_as_percent_of_their_mean_size": null}, "RPBE against r²SCAN": {"on_each_member's_sign": {"agree": 3, "disagree": 0}, "on_each_pair's_order": {"agree": 0, "disagree": 0, "too_close_to_tell": 3}, "mean_difference": -0.96, "mean_absolute_difference_as_percent_of_the_mean_size": 12.0, "mean_absolute_difference_in_changes_between_members_as_percent_of_their_mean_size": null}, "HSE06 against r²SCAN": {"on_each_member's_sign": {"agree": 3, "disagree": 0}, "on_each_pair's_order": {"agree": 0, "disagree": 0, "too_close_to_tell": 3}, "mean_difference": -0.22, "mean_absolute_difference_as_percent_of_the_mean_size": 2.8, "mean_absolute_difference_in_changes_between_members_as_percent_of_their_mean_size": null}}}]}